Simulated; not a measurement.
{"property": "capture of carriers at a defect's level", "host": "diamond", "formula": "C", "space_group": "Fd-3m", "defect": "Sc on a site of C", "symbol": "Sc_C", "level": "(0/-1)", "series": ["Capture at the levels of Sc_C in diamond", "Capture at the (0/-1) level of Sc_C in diamond, alone and with a neighbouring defect", "Capture at the (0/-1) level of defects on a site of C in diamond", "Capture at the (0/-1) level of Sc on a group-IV site, in several hosts"], "method": "Every value is calculated by DFT, and not measured, in our plane-wave PAW DFT code. Each is under its method's name: the screened hybrid HSE06; DD-r²SCAN, which is r²SCAN with a share of 1/ε∞ = 0.173 of unscreened exact exchange; the middle-range hybrid HISS; or plain r²SCAN, whose gap is too narrow. The cell has 216 sites, on r²SCAN's lattice, with a shifted 2×2×2 k-mesh and smooth cutoffs centred on 390 eV (HSE06, DD-r²SCAN, HISS and r²SCAN). Each charge's start came from a search of many sites, shapes and spins in r²SCAN and HSE06. HSE06 relaxed those starts. To find two states that a downhill path joins, one charge's structure is then given the other charge and relaxed. Each method relaxed both states at those spins, and followed each along the line through the minima, with closed shells kept unpolarised. Lower electronic states were searched for at both minima's structures, and not at the other points. The points take a looser SCF tolerance than the default, which moved a test's energy by under 0.2 meV. Where the carrier leaves its orbital on the defect, the difference of the two curves is extended as a straight line. Levels have Kumagai and Oba's correction (Phys. Rev. B 89, 195205), and count from that method's own band edges. Cross-sections follow Alkauskas, Yan and Van de Walle (Phys. Rev. B 90, 075202), on each method's anharmonic curves. All take HSE06's electron–phonon coupling with the bands within 26 meV of the edge, uncorrected for the cell's charge, and a point charge's Sommerfeld factor at HSE06's harmonic mean mass. That analysis is by our own code. There is no spin–orbit coupling, dispersion term, vibrational entropy or narrowing of the gap by vibrations.", "lab_check": {"result": "This kind missed most of the marks that were set before it was compared with measurements. Only its levels passed. The figures are HSE06's, mostly for Si, Ge and GaN, and no gate oxide or silicon nitride was checked.", "levels": "Passed in HSE06 and DD-r²SCAN, and missed in the other two. 55 of 57 were found, and missed by 0.13 eV on average (10% of the gap), and by up to 0.67. DD-r²SCAN's missed by 0.13, HISS's by 0.18 and r²SCAN's by 0.28. Differences within a host missed by 0.14 eV, which is 90% of their mean size, though those over 0.2 eV had the right sign in 93% of pairs. The only three in oxides (Ga₂O₃ and ZnO) were all about 0.4 eV too shallow (34 to 71% of their depth). HSE06's gaps of GaN and AlN are 8% too narrow, and the other hybrids' 5 to 16% too wide. Oxides' gaps may be further off.", "relaxation_energies": "Missed. 20 were too large by 0.17 eV on average (53% of the measured mean), as an offset and not a factor, and the other hybrids' were larger still. In GaN about 0.07 eV of that comes from how the measured ones are defined. Changes within a host were good to 28%, and those over 0.1 eV had the right sign in 96% of pairs. Ten phonon energies were 37% too low, largely as they leave out the ions beyond the cell.", "light": "Missed. All 16 energies were too low, by 0.45 eV on average (17%; DD-r²SCAN's missed by 12% and HISS's by 11%) and by up to 1.3 in ZnO, though changes over 0.2 eV within a host all had the right sign. Ten widths in GaN were within 11% on average, but their order was unreliable.", "cross_sections": "Missed badly. 30 of 44 got a value. The 16 that release under three times their relaxation energy were off by a median factor of 10, and by up to 10⁵. The other 14 were off by a median factor of about 6,000, and by up to 10¹⁰ or more, nearly all too low, as were all 7 at attractive centres.", "barriers": "Missed. The cross-sections' own had a value for only 11, which missed by 0.02 eV on average, or as much as their size. Of the 16 classical barriers on the curves, 8 were under 0.1 eV, and the rest were 0.12 to 2.3 eV. So a high barrier or a small cross-section here doesn't show that the real capture is slow."}, "known_error": "A random sample, of 69 levels of 25 defects, was repeated in HSE06 in a cell about twice as large, at one k-point. In gaps over 2 eV the levels moved by 0.3% of the gap on average, the relaxation energies by 1.5% of their mean and the barriers by 5% of theirs. In narrower gaps those were 1.3%, 7% and 27%, the last mostly in a few cases. Cross-sections typically moved under twofold, but at worst by over 10⁵ (in Ge). By the later, fuller set of those repeats, about one in nine distances between the minima, and one in seven Huang–Rhys factors, moved by 10% or more. Searching 26 crossings in all coordinates changed their barriers by about 20% of their mean, and lowered 5 by over 0.1 eV. In a small cell, VASP's HSE06 repeated 172 sums of the two relaxation energies to 0.3% of their mean in the wider gaps, and to 0.5% in the narrower. In one more it ended in another electronic state, and was 55% higher. A barrier that rests on an extended curve is rough. Searching 47 defects again, with three times the random moves, found a state that was over 0.1 eV lower at 5 of their 154 stable charges (3%), all in oxides.", "definitions": "Q is the mass-weighted distance along the straight line from the higher charge's minimum (x = 0) to the lower's (x = 1). A charge's relaxation energy is its energy at the other's structure above its own minimum. Its phonon energy is from the cell's curvature along Q about that minimum, and its Huang–Rhys factor counts the phonons in its relaxation. A barrier on the curves is the least classical energy at which the two states meet, with the carrier at its band's edge. Tunnelling or a crossing off the line can make a real activation energy far lower, and a repulsive centre's field adds to it. Marcus's is (released − λ)²/4λ, for the mean relaxation energy λ, where the two are within twofold. A capture is inverted if it releases more than the final charge's relaxation energy. Light's energies are vertical ones, between the level and that band's edge. They're given where they lie in the gap and both charges keep the carrier on the defect, and don't show that it glows. A width is at half height, for a Gaussian. It takes one vibration along the line for all those in the cell, and so is narrower than they would give wherever soft and stiff ones both take part. A cross-section is for direct capture by many phonons alone, into one final structure, and is the coefficient over √(3kT/m), with the density-of-states mass. It leaves out capture through excited or hydrogen-like states, other vibrations, Auger capture and light, so a real one can be far larger. The carrier is taken to be in its band, though many oxides trap holes by themselves. A host's atom between the sites, with an empty site beside it, has sometimes just swung aside by about 1 Å, with its bonds whole. A small v is a vacancy.", "notes_with_values_in_HSE06_unless_they_name_another_method": ["Some of these results are doubtful; see the notes after them."], "band_gap_eV": {"HSE06": 5.29, "DD-r²SCAN": 5.59, "HISS": 6.02, "r²SCAN": 4.36}, "level_above_valence_band_eV": {"HSE06": 2.02, "DD-r²SCAN": 2.16, "HISS": 2.31, "r²SCAN": 1.61}, "distance_between_the_minima_u½Å": {"HSE06": 2.56, "DD-r²SCAN": 2.56, "HISS": 2.5, "r²SCAN": 2.6}, "longest_move_of_an_atom_Å": {"HSE06": 0.34, "DD-r²SCAN": 0.34, "HISS": 0.33, "r²SCAN": 0.34}, "states": [{"charge": 0, "net_spin_μB": 1, "structure_in_HSE06": "One Sc lies 0.35 Å from a 4-fold site of C, with 12 C at 1.85 to 2.64 Å. Only an atom's twelve nearest neighbours are counted, and others may be as near as the last.", "relaxation_energy_eV": {"HSE06": 0.5, "DD-r²SCAN": 0.54, "HISS": 0.45, "r²SCAN": 0.45}, "phonon_energy_meV": {"HSE06": 35, "DD-r²SCAN": 35, "HISS": 31, "r²SCAN": 34}, "Huang_Rhys_factor": {"HSE06": 15.0, "DD-r²SCAN": 15.0, "HISS": 14.0, "r²SCAN": 13.0}}, {"charge": -1, "net_spin_μB": 0, "structure_in_HSE06": "One Sc lies on a 4-fold site of C, with 12 C at 1.90 to 2.58 Å. Only an atom's twelve nearest neighbours are counted, and others may be as near as the last.", "relaxation_energy_eV": {"HSE06": 0.41, "DD-r²SCAN": 0.43, "HISS": 0.34, "r²SCAN": 0.38}, "phonon_energy_meV": {"HSE06": 23, "DD-r²SCAN": 24, "HISS": 27, "r²SCAN": 23}, "Huang_Rhys_factor": {"HSE06": 18.0, "DD-r²SCAN": 18.0, "HISS": 13.0, "r²SCAN": 16.0}}], "electron_capture": {"reaction": "Sc_C(0) + e⁻ → Sc_C(-1)", "centre": "neutral", "energy_released_eV": {"HSE06": 3.27, "DD-r²SCAN": 3.42, "HISS": 3.71, "r²SCAN": 2.75}, "barrier_on_the_curves_eV": {"HSE06": "over 2.5", "DD-r²SCAN": "over 2.5", "HISS": "over 2.5", "r²SCAN": "over 2.5"}, "Marcus's_barrier_eV": {"HSE06": "over 2.5", "DD-r²SCAN": "over 2.5", "HISS": "over 2.5", "r²SCAN": "over 2.5"}, "emitted_light_eV": {"HSE06": 2.86, "DD-r²SCAN": 3.0, "HISS": 3.37, "r²SCAN": 2.37}, "its_width_at_0_K_eV": {"HSE06": 0.21, "DD-r²SCAN": 0.22, "HISS": 0.16, "r²SCAN": 0.19}, "absorbed_light_that_frees_the_carrier_eV": {"HSE06": 3.78, "DD-r²SCAN": 3.97, "HISS": 4.16, "r²SCAN": 3.19}, "doubts_on_the_cross_section": "In HSE06 the capture releases over three times its relaxation energy, where one vibration gives far too little, and other routes usually take over.", "direct_multiphonon_cross_section_at_300_K_cm²": {"HSE06": "under 1e-24", "DD-r²SCAN": "under 1e-24", "HISS": "under 1e-24"}, "in_HSE06": {"coupling_eV_per_u½Å": 0.04, "coupling_taken_at": "Sc_C(0)", "Sommerfeld_factor_at_300_K": 1.0}}, "hole_capture": {"reaction": "Sc_C(-1) + h⁺ → Sc_C(0)", "centre": "attractive", "energy_released_eV": {"HSE06": 2.02, "DD-r²SCAN": 2.16, "HISS": 2.31, "r²SCAN": 1.61}, "barrier_rests_on_an_extended_curve_in": "HISS and r²SCAN", "barrier_on_the_curves_eV": {"HSE06": "not found, as too few points count", "DD-r²SCAN": "not found, as too few points count", "HISS": "over 2.5"}, "Marcus's_barrier_eV": {"HSE06": 1.34, "DD-r²SCAN": 1.45, "HISS": 2.33, "r²SCAN": 0.88}, "emitted_light_eV": {"HSE06": 1.52, "DD-r²SCAN": 1.62, "HISS": 1.86, "r²SCAN": 1.16}, "its_width_at_0_K_eV": {"DD-r²SCAN": 0.2, "HISS": 0.21}, "absorbed_light_that_frees_the_carrier_eV": {"HSE06": 2.43, "DD-r²SCAN": 2.59, "HISS": 2.65, "r²SCAN": 1.99}, "doubts_on_the_cross_section": "An attractive centre often captures much faster through its hydrogen-like states.", "direct_multiphonon_cross_section_at_300_K_cm²": {"HISS": "under 1e-24"}, "in_HSE06": {"coupling_eV_per_u½Å": 0.025, "coupling_taken_at": "Sc_C(0)", "Sommerfeld_factor_at_300_K": 16.0}}, "agreement_between_methods": {"the_level_lies": {"in the gap's lower half": "HSE06, DD-r²SCAN, HISS and r²SCAN"}, "the_lower_barrier_on_the_curves_is": {"neither, within 0.05 eV or both too high": "HISS", "the hole's": "r²SCAN"}, "the_electron's_capture_is": {"inverted": "HSE06, DD-r²SCAN, HISS and r²SCAN"}, "the_hole's_capture_is": {"inverted": "HSE06, DD-r²SCAN, HISS and r²SCAN"}, "range_of_λ_among_the_hybrids_as_percent_of_its_mean": 21}, "atoms_in_HSE06": {"orbital_that_takes_the_carrier": "By Löwdin's projections at x = 0.5 and one k-point, which can make like atoms differ, it has 26% on C2 (mostly p), 25% on C1 (mostly p) and 19% on Sc1 (mostly d), and 3% on the half of the atoms that is furthest from the defect.", "bonds_and_near_distances_that_change_most_Å_from_0_to_-1": ["C7–Sc1 2.603 → 2.956", "C5–Sc1 2.307 → 2.577", "C6–Sc1 2.307 → 2.577", "C10–Sc1 2.837 → 2.577", "C9–Sc1 2.837 → 2.578", "C1–C2 3.35 → 3.10", "C8–Sc1 2.722 → 2.957"], "columns": "atom | place at x = 0, in Å from the defect's middle | move to x = 1, in Å | moments at x = 0 and 1, in μB", "nearest_atoms": ["Sc1 | 0.00 0.00 0.00 | -0.09 -0.32 0.09 | 0.14 0.00", "C1 | 1.08 0.78 1.28 | -0.08 0.00 -0.10 | 0.23 0.00", "C2 | -1.28 0.78 -1.08 | 0.10 -0.01 0.08 | 0.23 0.00", "C3 | 0.93 -1.40 -0.93 | 0.07 -0.01 -0.07 | 0.00 0.00", "C4 | -1.07 -1.31 1.07 | -0.11 -0.10 0.11 | 0.00 0.00", "C5 | -0.14 1.50 -1.75 | 0.02 0.01 0.01 | 0.02 0.00", "C6 | 1.75 1.50 0.14 | -0.01 0.01 -0.02 | 0.02 0.00", "C7 | 0.79 2.35 -0.79 | 0.01 0.01 -0.01 | 0.01 0.00", "C8 | -0.97 2.35 0.97 | 0.00 0.01 0.00 | 0.01 0.00", "C9 | -1.88 -2.12 0.10 | -0.03 -0.02 0.02 | 0.00 0.00", "C10 | -0.10 -2.12 1.88 | -0.02 -0.02 0.03 | 0.00 0.00"]}, "curves_in_HSE06": {"columns": "x | Q in u½Å | the cell's energy in eV above its own minimum, of Sc_C(0) | of Sc_C(-1). Brackets mark a point that the curve leaves out, as one charge's electrons are changing their state there or before it, and a dash one that wasn't obtained.", "points": ["-1.31 | -3.36 | 2.626 | 3.621", "-1.01 | -2.59 | 1.427 | 2.417", "-0.71 | -1.81 | 0.633 | 1.535", "-0.43 | -1.09 | 0.206 | 0.957", "0.00 | 0.00 | 0.000 | 0.408", "0.25 | 0.64 | 0.052 | 0.218", "0.50 | 1.28 | 0.179 | 0.095", "0.75 | 1.92 | 0.343 | 0.025", "1.00 | 2.56 | (0.504) | 0.000", "1.61 | 4.11 | (0.277) | 0.208", "1.98 | 5.08 | – | 0.662", "2.34 | 5.99 | – | 1.436", "2.69 | 6.90 | – | 2.624"]}, "host_crystal": {"primitive_cell_Å": ["0.0000 1.7799 -1.7799", "-1.7799 -1.7799 0.0000", "0.0000 1.7799 1.7799"], "supercell_matrix": [[-3, 0, 3], [-3, 0, -3], [-3, -6, -3]], "nearest_image_Å": 10.7, "means_over_directions_in_r²SCAN": {"optical_permittivity": 5.78, "static_permittivity": 5.78}, "masses_of_one_band_and_valley_in_HSE06": {"electron": {"density_of_states": 0.48, "harmonic_mean": 0.37}, "hole": {"density_of_states": 0.61, "harmonic_mean": 0.33}}}, "notes_on_the_results": {"notes_with_values_in_HSE06_unless_they_name_another_method": ["At the other charge's structure Sc_C(0) has a lower electronic state than the one whose values are given: by 0.07 eV in DD-r²SCAN (net spin 1 μB).", "In HSE06 and r²SCAN the carrier changes its orbital on the defect between the minima. The curves keep to one orbital, so barriers beyond that change are less sure.", "In r²SCAN an atom ended over 0.25 Å from its start, so the values are for another structure than HSE06's."]}, "run_times": ["HSE06 relaxation and search for lower electronic states in our DFT code, 3 runs (216 atoms): 21 to 29 s each on one H100.", "HSE06 in our DFT code: both charges' relaxations, the points of both curves, and the searches for lower electronic states (216 atoms): 198 s on one H100.", "HSE06 relaxation of the perfect supercell, and band edges in the primitive cell, in our DFT code (216 atoms): 9 s on one H200.", "HSE06 electron–phonon couplings with the band edges in our DFT code (216 atoms): 113 s on one H100.", "DD-r²SCAN in our DFT code: both charges' relaxations, the points of both curves, and the searches for lower electronic states (216 atoms): 235 s on one H100.", "DD-r²SCAN relaxation of the perfect supercell, and band edges in the primitive cell, in our DFT code (216 atoms): 15 s on one H200.", "HISS in our DFT code: both charges' relaxations, the points of both curves, and the searches for lower electronic states (216 atoms): 265 s on one H100.", "HISS relaxation of the perfect supercell, and band edges in the primitive cell, in our DFT code (216 atoms): 27 s on one H200.", "r²SCAN in our DFT code: both charges' relaxations, the points of both curves, and the searches for lower electronic states (216 atoms): 1,017 s on 32 vCPUs (AMD EPYC 9755).", "r²SCAN relaxation of the perfect supercell, and band edges in the primitive cell, in our DFT code (216 atoms): 27 s on 32 vCPUs (Intel Xeon)."]}